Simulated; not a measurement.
{"formula": "BaSiO3", "space_group": "P2_12_12_1", "property": "point defect", "of": {"defect": "La on Ba's site"}, "method": {"name": "r²SCAN supercell at one k-point, searched from several starting structures in PBEsol, corrected for its size, and set against HSE06's band edges", "program": "VASP 6.6.1, with our DFT code for the band edges and the permittivity, and pydefect 0.10.1 for the correction"}, "notes": ["Charges from +1 to −3 were calculated, in a supercell of 80 atoms whose images lie 10.8 Å apart. There, at one mean-value k-point, away from Γ, VASP relaxed 38 defect structures with PBEsol, and then, with r²SCAN, the best at each charge that the defect held. A relaxation stops, often at its first step in the second functional, once it is predicted to gain under 4 meV more in the first or 8 meV in the second, and that gain is counted. One that runs out of steps may have up to 50 meV left. The size correction (after Kumagai and Oba) uses a static permittivity of 10.3 to 16.2 by axis.", "Only the nearest neighbours are listed, so longer bonds may be left out.", "The remaining notes are on the crystal's structure and ground state.", "A real form can lie above another if it is made at high pressure or temperature. DFT can also misrank two forms, as r²SCAN puts rutile above anatase, and hcp Co above bcc.", "The gap in r²SCAN is typically 20 to 30% too narrow, by our tests."], "caution": "Some of these results are doubtful; see the notes after them.", "values": {"stable_charges": null, "transition_levels": null}, "structure": {"cell": {"a": 4.589, "b": 5.618, "c": 12.475}, "sites": [["Ba", "4a", 0.229, 0.1867, 0.1426], ["Si", "4a", 0.1759, 0.8004, 0.9266], ["O", "4a", 0.1771, 0.2794, 0.5434], ["O", "4a", 0.2408, 0.0762, 0.904], ["O", "4a", 0.2436, 0.6141, 0.8329]], "relaxed_in": "r²SCAN", "starting_structure": "a calculated one from the Materials Project"}, "ground_state": {"method": "r²SCAN", "program": "our DFT code", "energy_above_hull_meV_per_atom": 15, "magnetic_order": "none"}, "notes_on_the_results": {"notes": ["The band edges are HSE06's, by our DFT code, 6.4 eV apart. Aligned by the mean electrostatic potential, HSE06's valence-band top lies 0.80 eV below r²SCAN's, and its conduction-band bottom 0.27 eV above r²SCAN's, whose gap is 5.31 eV with the supercell's settings. Unless it is said below, a deep level stays put while those edges move, so its depth changes by that edge's shift.", "The defect's levels aren't settled, since at a charge of −3 the whole cell rearranged. Started from the same rearrangement, the perfect supercell gains nothing that matters in PBEsol, so the rearrangement is the defect's own, and reaches too far for this cell.", "The study goes on without counting those runs of the defect, so none of the numbers below is settled. As the Fermi level rises through the gap, the defect's charge goes from +1 to 0. (+1/0) lies 4.58 eV above the valence-band top and 1.80 eV below the conduction-band bottom: its electron traps itself on a single La (one with 7 O neighbours). That comes from the closed shell's own orbital, counted from the band edge, which avoids the self-interaction that spreads such a carrier. This level moves with that edge, so HSE06's shift is no part of its depth. A missing state could only deepen the donor level.", "At a charge of +1, it has 6 O at 2.40 to 2.56 Å, where Ba had 7 O at 2.63 to 3.04 Å (of which 1 O is now 3.43 Å away). At a charge of 0 the defect has the trapped electron. 100% of its orbital is on one La. The La's 7 bonds to O, of 2.40 to 3.26 Å, change by between −0.02 and +0.42 Å.", "Formation energy, not settled: −0.70 eV with the Fermi level in mid-gap (−3.89 eV at the valence-band top and 0.69 eV at the conduction-band bottom), under the conditions of growth that favour the defect most, with chemical potentials, counted from the elements at 0 K, of −2.88 eV for La and −1.99 eV for Ba, in equilibrium with elemental Si, solid Ba₂SiO₄ from the Materials Project and solid Ba₂La₂Si₄O₁₃ (structure by analogy). Where the energy is below zero, the defect would form until it had moved the Fermi level.", "At a charge of 0 the defect can capture a hole from the valence-band top, which frees 4.58 eV. Its luminescence isn't settled, since its levels aren't, so these numbers are only for information. The atoms then move, by 6.1 amu^½ Å in mass-weighted distance, and give 1.54 eV to phonons, so the emission peaks at 3.04 eV. Of that relaxation, 0.45 eV is the correction for the cell's size, mostly for the ions' polarisation beyond it. The motion and its forces are only those within the cell. By the forces that set off that motion, the phonons' mean energy is 51 meV, and so the Huang–Rhys factor is 30. That makes the band 0.66 eV wide at half its height in the cold, and 0.76 eV at 300 K. The two states' parabolas cross 1.5 eV up, which is the classical barrier to capture without light. Any error in HSE06's gap passes into these energies.", "At a charge of −1 and −3 at least one starting structure didn't settle, or rearranged the whole cell, and is left out. Where La has a partly filled d or f shell, its levels are less sure, since r²SCAN misplaces such a shell.", "These further numbers aren't settled. A state at a charge of −3 isn't counted, since the whole cell rearranged. If it is counted, then by r²SCAN's own states, at +1, 0, −1, −2 and −3, without the trapped one, (−2/−3) lies 0.05 eV below the conduction-band bottom.", "The remaining notes are on the crystal's structure and ground state.", "The crystal lies 15 meV per atom above another structure of this formula, one from the Materials Project in space group C2/c."], "on_the_method": {"known_error": "Twenty donors' levels were 0.15 eV from measured ones on average, but the seven deeper than 0.1 eV were 0.4 off and the worst 1.4; formation energies were 0.5 eV off for Schottky and Frenkel pairs, nearly all in halides, and a like calculation of neutral oxygen vacancies was 0.8 eV off."}}, "run_times": {"this_property": ["Our DFT code, r²SCAN single point (20 atoms, 32 k-points): 8 s on 4 vCPUs (AMD EPYC 9R45).", "Our DFT code, HSE06 single point with band energies (20 atoms, 18 k-points, bands at 7 k-points): 71 s on 16 vCPUs (AMD EPYC 9R45).", "Our DFT code, r²SCAN single point with band energies (20 atoms, 64 k-points, bands at 4 k-points): 16 s on 4 vCPUs (Intel Xeon 6975P-C).", "Our DFT code, r²SCAN DFPT Γ-point phonons, permittivity and Born charges with their ground state (20 atoms, 32 k-points, further k-points of its own for the field's response): 47 s on 16 vCPUs (AMD EPYC).", "pydefect, finite-size charge corrections, 49 runs: 2 to 4 s each on 4 vCPUs, summing to 1.7 min.", "Its runs, timed or not, include those on the perfect crystal, and any on an element, but not those behind its hull of competing phases."]}}